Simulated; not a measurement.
{"formula": "PbSO3", "space_group": "Pnma", "property": "spin–orbit splittings at the band edges", "method": {"name": "r²SCAN with spin–orbit coupling", "program": "dft", "known_error": "In our tests on 11 semiconductors with no atom heavier than tellurium, r²SCAN's split-off energies were typically 5% under the measured ones (in Carrier and Wei, arXiv:cond-mat/0403409), while its gaps are usually too narrow, and its spin splittings have had only one test against measurement (Sakano et al., arXiv:1205.3005)."}, "notes": ["The bands, and so the gap, were made self-consistent with spin–orbit coupling, with no atom moved.", "The crystal has an inversion, which with time reversal keeps every level twofold, so no band's spins are split.", "Coordinates of k are in the reciprocal axes of the conventional cell.", "The remaining notes are on the crystal's structure and ground state.", "The gap in r²SCAN is typically 20 to 30% too narrow, by our tests.", "With spin–orbit coupling a gap in r²SCAN is usually too narrow, so it needn't be nearer the real one than the gap without."], "structure": {"cell": {"a": 7.925, "b": 5.499, "c": 6.81}, "sites": [["Pb", "4c", 0.1863, 0.25, 0.1377], ["S", "4c", 0.0342, 0.25, 0.6484], ["O", "4c", 0.1889, 0.25, 0.5155], ["O", "8d", 0.0611, 0.0296, 0.7845]], "relaxed_in": "r²SCAN", "starting_structure": "a calculated one from the Materials Project"}, "values": {"r²SCAN_gap_without_the_coupling_eV": 4.22, "r²SCAN_gap_with_the_coupling_eV": 3.59, "valence_top_at": "near k = (0, 0, 0.46)", "conduction_bottom_at": "near k = (0, 0, 0.46)", "valence_spin_splitting_meV": 0, "valence_spin_splitting_coefficient_α_eV_Å": 0, "conduction_spin_splitting_meV": 0, "conduction_spin_splitting_coefficient_α_eV_Å": 0}, "ground_state": {"method": "r²SCAN", "program": "dft", "energy_above_hull_meV_per_atom": 98, "magnetic_order": "none"}, "notes_on_the_results": {"notes": ["Without the coupling, neither edge is a threefold level that lies clear of the other bands, so no split-off energy is given."]}, "run_times": {"this_property": ["r²SCAN+SOC single point with band energies (20 atoms, 36 k-points, with a search for the band edges over many further k-points): 14 s on 16 vCPUs (AMD EPYC)."]}}